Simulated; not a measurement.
{"material": "amorphous Hf₈₁Y₁₉ oxide", "family": "amorphous high-κ oxides", "design": {"base": "Hf", "second": "Y", "second_percent": 19, "third": null, "third_percent": 0, "fourth": null, "fourth_percent": 0, "nitrogen": 0}, "nominal_atomic_percent": {"Hf": 27.88, "O": 65.58, "Y": 6.54}, "method": "One cell of this glass, which learned potentials quenched from the melt and DFT then relaxed. One cell's values scatter about the glass's. Springs kept the hot anions from pairing. So fast a quench leaves more disorder than a real glass has, and the composition may really crystallise or unmix. VASP then calculated the cells in r²SCAN+rVV10 at one k-point, without spin. A cell counts as relaxed if no force is over 0.15 eV/Å. A learned potential proposes how the ions follow a strain or a field, and directions in which it slides are pinned. That can leave one cell's modulus a fifth too high. The moduli are Voigt's averages, an upper bound. Neighbours are counted within 1.32 times the cation's usual distance to its three nearest anions, and their means are over the cations. The mean bond length averages each kind of bond's median. The formation energy is from the elements' crystals and molecules, whose runs had their own cutoff and k-meshes, with no correction. The electrons' responses are plain r²SCAN's. The spectrum is of independent electrons on a finer mesh, with the empty bands raised by HSE06's shift. Tauc's line is fitted where α is 30,000 to 200,000 per cm, and no gap is given where it ends well below the cells' lowest transitions. The index is at 633 nm, from ε∞ in a finite field, with that spectrum's dispersion.", "check_against_measurements": {"summary": "Against measurements on dense films and bulk glasses of oxides and oxynitrides, this method's mean error, and its root-mean-square error in a change, were: density 1% low and 5% (45 cases); Young's modulus 18% low and 21% (29 cases); index 1% high and 3% (34 cases); dielectric constant κ 3% low and 37% (76 cases); Tauc gap 13% low and 23% (31 cases, and 1 with no value). Over amorphous materials of all sorts, they were 1% high and 2% for 50 bond lengths, and 1% high and 13% for 53 coordination numbers. No formation energy or thermal conductivity was compared.", "properties": {"density": {"bar": "met", "least_change_taken_as_resolved": "12%"}, "Young's modulus": {"bar": "missed, with an error in a change of 21% (23% among films), against a bar of 11% and 64% for predicting no change", "least_change_taken_as_resolved": "26%"}, "refractive index": {"bar": "missed, with an error in a change of 4.1% among films, against a bar of 3.5% and 19% for predicting no change", "least_change_taken_as_resolved": "7%"}, "dielectric constant κ": {"bar": "missed, with an error in a change of 37% (45% among films), against a bar of 15% and 90% for predicting no change", "least_change_taken_as_resolved": "57%"}, "Tauc gap": {"bar": "missed, with an error in a change of 23%, against a bar of 9% and 39% for predicting no change", "least_change_taken_as_resolved": "26%"}, "mean bond length": {"bar": "missed, with an error in a change of 2.7% among films, against a bar of 2% and 22% for predicting no change", "least_change_taken_as_resolved": "4%"}, "mean coordination number": {"bar": "missed, with an error in a change of 13% (15% among films), against a bar of 10% and 69% for predicting no change", "least_change_taken_as_resolved": "17%"}}}, "atoms_in_the_cell": {"Hf": 28, "O": 65, "Y": 6}, "density_g_per_cm3": 8.592, "youngs_modulus_gpa": 129.972, "mean_coordination": 6.412, "mean_bond_length_angstrom": 2.142, "formation_energy_ev_per_atom": -3.757, "bulk_modulus_gpa": 140.154, "shear_modulus_gpa": 48.301, "failures": [], "structure_from_the_learned_potential": {"cubic_cell_side_angstrom": 10.859, "positions_angstrom": {"Hf": [[0.407, 4.199, 9.313], [3.303, 10.265, 4.601], [10.333, 9.398, 2.281], [5.122, 4.995, 4.805], [3.058, 2.189, 6.315], [7.468, 6.61, 2.166], [2.814, 9.886, 0.81], [8.724, 8.569, 6.453], [6.639, 9.772, 1.817], [1.891, 4.429, 3.734], [2.937, 7.388, 5.436], [5.804, 0.331, 6.582], [7.697, 3.026, 4.524], [0.204, 10.326, 5.734], [0.086, 3.245, 6.217], [5.94, 8.11, 5.089], [3.509, 6.625, 9.403], [1.281, 1.426, 2.811], [5.439, 1.093, 9.735], [3.209, 3.872, 0.258], [8.203, 1.4, 0.877], [9.822, 4.194, 1.87], [6.638, 8.751, 9.609], [0.267, 1.266, 10.162], [0.648, 6.754, 7.51], [8.234, 5.323, 6.915], [10.294, 6.532, 4.17], [10.191, 9.321, 9.162]], "O": [[7.73, 5.16, 8.714], [2.86, 6.009, 0.526], [4.497, 1.087, 5.029], [10.402, 1.384, 5.908], [4.729, 6.642, 5.992], [6.489, 0.896, 2.18], [0.638, 5.789, 2.669], [1.267, 6.334, 5.48], [0.981, 10.594, 9.04], [9.682, 6.705, 6.221], [1.157, 0.468, 1.003], [8.869, 3.438, 6.252], [10.839, 4.412, 4.637], [3.541, 3.897, 5.306], [5.775, 5.966, 1.187], [4.635, 9.233, 1.451], [7.289, 7.1, 6.225], [1.577, 8.673, 1.966], [4.434, 9.512, 6.152], [8.607, 2.667, 2.7], [8.71, 5.398, 3.566], [10.791, 7.354, 9.3], [6.99, 2.437, 10.539], [10.449, 4.913, 7.59], [5.461, 10.012, 8.508], [4.536, 2.401, 0.372], [10.471, 9.044, 0.295], [1.695, 2.89, 10.254], [7.257, 8.162, 0.667], [4.125, 8.48, 3.963], [9.314, 0.356, 9.941], [2.676, 7.597, 7.556], [7.03, 9.634, 5.96], [4.159, 1.272, 7.756], [0.142, 8.718, 7.182], [0.721, 3.235, 2.345], [3.099, 0.415, 2.767], [2.137, 0.257, 6.219], [6.701, 4.442, 5.863], [9.867, 2.499, 0.51], [10.406, 2.48, 8.606], [6.658, 1.38, 8.111], [8.311, 8.511, 8.565], [10.751, 5.015, 0.161], [1.774, 9.013, 4.979], [5.382, 7.275, 9.353], [7.0, 8.593, 3.361], [1.818, 5.548, 8.854], [5.975, 6.439, 3.66], [2.714, 8.401, 10.228], [9.864, 8.824, 4.699], [8.705, 10.474, 1.852], [3.632, 0.122, 10.193], [9.605, 7.533, 2.415], [1.702, 2.401, 4.615], [5.977, 3.529, 3.602], [0.223, 0.006, 3.644], [4.363, 4.72, 9.697], [9.401, 10.384, 7.172], [7.219, 1.424, 5.512], [3.212, 3.637, 2.316], [1.734, 3.176, 7.356], [8.227, 5.14, 0.999], [6.672, 10.614, 10.695], [3.274, 5.986, 3.825]], "Y": [[0.733, 7.05, 0.549], [4.765, 2.035, 2.65], [8.718, 1.506, 7.59], [4.161, 7.053, 2.105], [6.563, 4.671, 10.397], [3.094, 9.962, 8.256]]}}, "structure_relaxed_by_dft": {"cubic_cell_side_angstrom": 10.829, "positions_angstrom": {"Hf": [[0.38, 4.184, 9.285], [3.283, 10.233, 4.584], [10.322, 9.379, 2.295], [5.117, 4.982, 4.787], [3.049, 2.189, 6.305], [7.446, 6.588, 2.161], [2.811, 9.87, 0.819], [8.7, 8.553, 6.434], [6.647, 9.748, 1.815], [1.881, 4.43, 3.742], [2.929, 7.357, 5.416], [5.785, 0.334, 6.553], [7.692, 3.029, 4.503], [0.202, 10.299, 5.72], [0.084, 3.222, 6.2], [5.922, 8.091, 5.08], [3.49, 6.595, 9.375], [1.294, 1.442, 2.799], [5.414, 1.094, 9.702], [3.186, 3.86, 0.268], [8.184, 1.387, 0.847], [9.789, 4.18, 1.86], [6.62, 8.726, 9.588], [0.279, 1.26, 10.128], [0.644, 6.733, 7.486], [8.22, 5.305, 6.897], [10.254, 6.508, 4.163], [10.167, 9.293, 9.139]], "O": [[7.726, 5.149, 8.701], [2.846, 5.979, 0.53], [4.475, 1.088, 5.005], [10.35, 1.375, 5.865], [4.721, 6.624, 5.983], [6.479, 0.898, 2.164], [0.647, 5.786, 2.675], [1.259, 6.293, 5.46], [0.99, 10.558, 9.012], [9.663, 6.694, 6.211], [1.134, 0.459, 1.011], [8.843, 3.421, 6.242], [10.787, 4.396, 4.619], [3.529, 3.896, 5.301], [5.744, 5.951, 1.179], [4.636, 9.22, 1.451], [7.281, 7.072, 6.188], [1.585, 8.651, 1.981], [4.418, 9.487, 6.133], [8.595, 2.649, 2.682], [8.665, 5.368, 3.57], [10.747, 7.319, 9.271], [6.97, 2.431, 10.484], [10.407, 4.897, 7.561], [5.439, 9.983, 8.485], [4.527, 2.401, 0.38], [10.454, 9.021, 0.3], [1.682, 2.879, 10.228], [7.247, 8.132, 0.663], [4.109, 8.46, 3.955], [9.29, 0.348, 9.907], [2.661, 7.568, 7.536], [7.009, 9.613, 5.944], [4.148, 1.273, 7.742], [0.136, 8.69, 7.16], [0.718, 3.241, 2.338], [3.098, 0.406, 2.743], [2.129, 0.26, 6.198], [6.687, 4.427, 5.851], [9.849, 2.498, 0.49], [10.387, 2.461, 8.559], [6.634, 1.369, 8.081], [8.285, 8.491, 8.54], [10.716, 5.005, 0.174], [1.763, 8.977, 4.981], [5.362, 7.254, 9.333], [6.991, 8.575, 3.362], [1.8, 5.52, 8.831], [5.951, 6.433, 3.642], [2.718, 8.371, 10.213], [9.846, 8.796, 4.669], [8.699, 10.444, 1.834], [3.61, 0.133, 10.171], [9.577, 7.505, 2.402], [1.689, 2.401, 4.618], [5.976, 3.538, 3.576], [0.251, 0.014, 3.64], [4.339, 4.699, 9.664], [9.384, 10.356, 7.151], [7.192, 1.426, 5.487], [3.187, 3.604, 2.328], [1.731, 3.179, 7.349], [8.192, 5.12, 0.993], [6.657, 10.585, 10.663], [3.277, 5.968, 3.81]], "Y": [[0.72, 7.029, 0.559], [4.764, 2.031, 2.655], [8.686, 1.503, 7.565], [4.141, 7.053, 2.09], [6.53, 4.658, 10.367], [3.093, 9.912, 8.236]]}}, "run_times": ["melt and quench on the learned potential PET-MAD-S 1.6 (with VASP's single points, to correct its pressure), 6 runs (96 to 104 atoms): 6,153 to 17,915 s each on 4 vCPUs (AMD EPYC, Intel Xeon).", "r²SCAN+rVV10 relaxation in VASP, 6 runs (96 to 104 atoms): 357 to 714 s each on 16 vCPUs (AMD EPYC, Intel Xeon).", "r²SCAN response to a field in VASP, 4 runs (96 to 104 atoms): 1,044 to 2,310 s each on 16 vCPUs (AMD EPYC, Intel Xeon).", "r²SCAN+rVV10 force constants in VASP, 4 runs (96 to 104 atoms): 760 to 1,055 s each on 16 vCPUs (AMD EPYC).", "r²SCAN+rVV10 elastic constants in VASP, 6 runs (96 to 104 atoms): 759 to 1,821 s each on 16 vCPUs (AMD EPYC, Intel Xeon).", "HSE06 levels in VASP, 4 runs (96 to 104 atoms): 286 to 455 s each on 16 vCPUs (AMD EPYC, Intel Xeon).", "r²SCAN optical spectrum in VASP, 4 runs (96 to 104 atoms): 662 to 1,028 s each on 16 vCPUs (AMD EPYC, Intel Xeon)."]}